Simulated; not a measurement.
{"formula": "Li3MnSbO6", "space_group": "C2", "property": "band gap", "method": {"name": "HSE06, without phonons or spin–orbit coupling, but for the values that name the coupling", "program": "dft", "known_error": "In our tests on 44 magnetic insulators of 3d metals, HSE06 missed the measured gap, mostly an edge of absorption, by 0.7 eV on average, and was usually too wide."}, "notes": ["Whether the gap is direct is judged in the zone of the magnetic cell, which is twice as large as the crystal's primitive cell and folds its bands.", "Excitations within a partly filled d shell can absorb light far below this gap.", "That is with the moments along c, and is only an estimate, since a magnet's band edges may be other states in the two methods.", "The remaining notes are on the crystal's structure and ground state.", "r²SCAN+U can choose the wrong magnetic order, or give one to a crystal that really has none."], "caution": "The crystal's structure or ground state is in some doubt; see the notes after the results.", "structure": {"cell": {"a": 5.118, "b": 8.776, "c": 5.128, "beta": 107.35}, "sites": [["Li", "2a", 0, 0, 0], ["Li", "2a", 0, 0.3255, 0], ["Li", "2b", 0, 0.4609, 0.5], ["Mn", "2b", 0, 0.1287, 0.5], ["Sb", "2b", 0, 0.7904, 0.5], ["O", "4c", 0.2012, 0.961, 0.725], ["O", "4c", 0.2283, 0.2821, 0.7104], ["O", "4c", 0.2423, 0.1356, 0.2841]], "relaxed_in": "r²SCAN+U (U = 1.7 eV on Mn)", "starting_structure": "a calculated one from the Open Quantum Materials Database"}, "values": {"band_gap_eV": 4.19, "gap_type": "indirect", "least_direct_gap_eV": 4.35, "band_gap_with_spin_orbit_eV": 4.19, "sizes_of_the_largest_moments_within_atomic_spheres_μB": {"Mn": 2.65}}, "ground_state": {"method": "r²SCAN+U", "program": "dft", "energy_above_hull_meV_per_atom": 48, "band_gap_eV": 2.98, "band_gap_with_spin_orbit_eV": 2.98, "magnetic_order": "antiferromagnetic"}, "notes_on_the_results": {"notes": ["Spin–orbit coupling doesn't change the gap in r²SCAN+U on this structure, and so is taken not to change HSE06's.", "The remaining notes are on the crystal's structure and ground state.", "Another structure of this formula, one from OQMD in space group C2 too but with its atoms arranged differently, lies 8 meV per atom below the crystal."]}, "run_times": {"this_property": ["HSE06 single point with band energies (22 atoms, 32 k-points, bands at 4 k-points, spin-polarised): 38 s on 16 vCPUs (AMD EPYC)."]}}